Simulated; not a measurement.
{"formula": "ZnS", "space_group": "P3m1", "property": "point defect", "of": {"defect": "O on S's site", "site": ["S", "1a", 0, 0, 0.3442]}, "method": {"name": "HSE06 supercell at one k-point, with the atoms held where r²SCAN left them after a search in PBEsol, and corrected for its size", "program": "VASP 6.6.1, with our DFT code for the band gap and the permittivities, and pydefect 0.10.1 for the correction"}, "notes": ["An electron that might trap itself beside it wasn't sought. Only the nearest neighbours are listed, so longer bonds may be left out.", "The remaining notes are on the crystal's structure and ground state.", "The gap in r²SCAN is typically 20 to 30% too narrow, by our tests."], "caution": "Some of these results are doubtful; see the notes after them.", "values": {"host_band_gap_eV": 3.38, "stable_charges": [0], "transition_levels": []}, "structure": {"cell": {"a": 3.81, "c": 24.91}, "sites": [["Zn", "1a", 0, 0, 0], ["Zn", "1a", 0, 0, 0.2504], ["Zn", "1a", 0, 0, 0.6253], ["Zn", "1b", "1/3", "2/3", 0.1251], ["Zn", "1b", "1/3", "2/3", 0.3755], ["Zn", "1b", "1/3", "2/3", 0.7502], ["Zn", "1c", "2/3", "1/3", 0.5004], ["Zn", "1c", "2/3", "1/3", 0.8751], ["S", "1a", 0, 0, 0.0937], ["S", "1a", 0, 0, 0.3442], ["S", "1a", 0, 0, 0.719], ["S", "1b", "1/3", "2/3", 0.2189], ["S", "1b", "1/3", "2/3", 0.4691], ["S", "1b", "1/3", "2/3", 0.8439], ["S", "1c", "2/3", "1/3", 0.594], ["S", "1c", "2/3", "1/3", 0.9688]], "relaxed_in": "r²SCAN", "starting_structure": "a calculated one from the Materials Project"}, "ground_state": {"method": "r²SCAN", "program": "our DFT code", "energy_above_hull_meV_per_atom": 0, "magnetic_order": "none"}, "notes_on_the_results": {"notes": ["Charges from +2 to −2 were calculated, in a supercell of 112 atoms whose images lie 10.1 Å apart. There, at one mean-value k-point, away from Γ, VASP relaxed 19 defect structures with PBEsol, and then, with r²SCAN, the best at each charge that the defect held. A relaxation stops, often at its first step in the second functional, once it is predicted to gain under 4 meV more in the first or 8 meV in the second, and that gain is counted. One that runs out of steps may have up to 50 meV left. The size correction (after Kumagai and Oba) uses a static permittivity of 8.5 to 8.6 by axis. Of three sites it is on the one that is lowest at a charge of 0, by 0.01 and 0.01 eV in PBEsol. Its other charges were started only there, and on another site its levels may differ. Of the eight sites that S has, only three were calculated.", "VASP then ran HSE06 on two of the defect's structures and on the perfect cell, with the atoms held. Those are the states that were stable in r²SCAN or might become so, and the hybrid hasn't tested any other charge. The valence-band top is the perfect cell's highest level, moved by r²SCAN's step from its k-point to the true top, and the gap of 3.4 eV is HSE06's by our DFT code.", "The defect is neutral at every Fermi level, with no level found in the gap. No positive state was found to be stable in the gap. No negative state was found to be stable in the gap (though the crossing (0/−1) lies only 0.31 eV inside the conduction band).", "Counting from the valence-band top, the study from r²SCAN's energies, in the same gap, has no level in the gap.", "At a charge of 0, it has 4 Zn at 2.06 Å, where S had 4 Zn at 2.33 Å.", "HSE06 often makes so wide a gap too narrow, by a few tenths of an eV or, in the widest, by over 2 eV, so levels may lie further from one edge or both than is given, and one just inside the true gap may be missed.", "Another form of this crystal is 1 meV per atom lower, so this one may be unstable to a distortion that this supercell can't hold."], "on_the_method": {"known_error": "This sort of defect wasn't checked systematically, but donors' levels deeper than 0.1 eV were 0.3 eV from measured ones on average, and anion vacancies' 0.5 eV."}}, "run_times": {"this_property": ["Our DFT code, r²SCAN single point (16 atoms, 36 k-points): 10 s on 4 vCPUs (AMD EPYC).", "Our DFT code, HSE06 single point (16 atoms, 36 k-points): 42 s on 16 vCPUs (AMD EPYC).", "Our DFT code, r²SCAN single point with band energies (16 atoms, 144 k-points, bands at 4 k-points): 22 s on 4 vCPUs (AMD EPYC).", "Our DFT code, r²SCAN DFPT Γ-point phonons, permittivity and Born charges with their ground state (16 atoms, 98 k-points, further k-points of its own for the field's response): 89 s on 16 vCPUs (AMD EPYC).", "pydefect, finite-size charge corrections, 17 runs: 2 to 3 s each on 4 vCPUs, summing to 44 s.", "Its runs, timed or not, include those on the perfect crystal, and the semilocal search for the defect's structures."]}}